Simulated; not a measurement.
{"formula": "CaGe2O5", "space_group": "P-1", "property": "Bader charges", "method": {"name": "r²SCAN, with Bader's analysis of the density", "program": "our DFT code", "known_error": "In our tests on over 100 crystals, our DFT code's and VASP's mean charges of an element differed by 0.01 e in the median, and by about 0.3 e at most, in perchlorates, where our DFT code's match a calculation with all the electrons."}, "notes": ["Sites are numbered by element in the order of the structure's list, and are given only where an element's atoms differ by 0.05 e or more.", "A Bader charge is not an oxidation state: in a salt it's usually smaller, and in an alloy it also counts how the atoms share the space.", "Our own script averages the atoms' charges, and gives any maximum of the density on a bond between two like atoms of a non-metal or metalloid to those atoms.", "The remaining notes are on the crystal's structure and ground state.", "The gap in r²SCAN is typically 20 to 30% too narrow, by our tests."], "structure": {"cell": {"a": 5.423, "b": 5.535, "c": 6.882, "alpha": 105.18, "beta": 101.94, "gamma": 106.74}, "sites": [["Ca", "2i", 0.3388, 0.6808, 0.2307], ["Ge", "1a", 0, 0, 0], ["Ge", "1b", 0, 0, 0.5], ["Ge", "2i", 0.3113, 0.6807, 0.742], ["O", "2i", 0.068, 0.9298, 0.2459], ["O", "2i", 0.0786, 0.685, 0.8848], ["O", "2i", 0.2597, 0.3571, 0.5811], ["O", "2i", 0.3, 0.8868, 0.5889], ["O", "2i", 0.3778, 0.2345, 0.0655]], "relaxed_in": "r²SCAN", "starting_structure": "a measured one from the Crystallography Open Database"}, "values": {"mean_charges_e": {"Ca": 1.63, "Ge": 2.52, "O": -1.34}, "charges_of_unlike_sites_e": {"Ge1": 2.59, "Ge2": 2.6, "Ge3": 2.46}, "mean_basin_volumes_Å3": {"Ca": 11.6, "Ge": 6.8, "O": 13.1}}, "ground_state": {"method": "r²SCAN", "program": "our DFT code", "energy_above_hull_meV_per_atom": 0, "magnetic_order": "none"}, "run_times": {"this_property": ["Our DFT code, r²SCAN single point with Bader charges (16 atoms, 245 k-points): 14 s on 16 vCPUs (Intel Xeon)."]}}